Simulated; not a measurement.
{"formula": "TbRhSn", "space_group": "P-62m", "property": "phonon-limited electrical resistivity", "method": {"name": "Harmonic phonons and their coupling to the electrons by linear response in r²SCAN, without spin–orbit coupling, and then the Boltzmann equation, whose result our own script scales to the converged plasma energy", "program": "our DFT code", "known_error": "In our tests it gave 0.35 to 1.6 times the measured resistivities of 37 compounds, and typically 0.85 times, but no crystal in those tests has 4f moments."}, "notes": ["The mesh of phonons stands for a supercell 15 Å wide. The electrons' smearing of 0.4 eV, with which the phonons were calculated, can hide a weak charge-density wave. For the sums over the Fermi surface, the phonons and their coupling were interpolated onto a much denser mesh.", "The resistivity that is given without an axis is the inverse of the conductivity's mean over directions, the mean free path is a mean too, and the plasma energy a root mean square.", "The 4f moments of Tb, which would scatter the carriers too, are left out.", "In our tests on 20 superconductors, λ in r²SCAN was typically 1.5 times the value inferred from experiment.", "The remaining notes are on the crystal's structure and ground state.", "Tb is calculated as trivalent, with its 4f electrons held in the core, so their moment and levels are left out. Its PAW file is pslibrary's, regenerated with an added f projector that was set by agreement with VASP.", "The ground state's values with spin–orbit coupling are our DFT code's without it, plus the changes that VASP finds in r²SCAN, since our DFT code can't add it with our PAW files that hold 4f electrons in the core."], "caution": "Some of these results are doubtful; see the notes after them.", "structure": {"cell": {"a": 7.524, "c": 3.852}, "sites": [["Tb", "3f", 0.4072, 0, 0], ["Rh", "1a", 0, 0, 0], ["Rh", "2d", "1/3", "2/3", 0.5], ["Sn", "3g", 0.7399, 0, 0.5]], "relaxed_in": "r²SCAN", "starting_structure": "a calculated one from the Materials Project"}, "values": {"resistivity_300K_microohm_cm": 68, "resistivity_by_axis_300K_microohm_cm": {"a": 85, "c": 49}, "resistivity_rise_300K_percent_per_K": 0.34, "resistivity_77K_microohm_cm": 15, "resistivity_of_8nm_wire_along_best_of_three_axes_300K_microohm_cm": 65, "current_weighted_mean_free_path_300K_nm": 4.6, "drude_lifetime_300K_fs": 6.5, "electronic_thermal_conductivity_by_wiedemann_franz_300K_W_per_m_K": 11, "plasma_energy_eV": 3.3, "plasma_energy_by_axis_eV": {"a": 2.7, "c": 4.3}, "root_mean_square_fermi_speed_1e6_m_per_s": 0.4, "states_of_both_spins_at_fermi_level_per_eV_per_atom": 0.56, "electron_phonon_coupling_lambda": 0.68, "transport_electron_phonon_coupling": 0.92, "phonon_energy_below_which_half_of_the_transport_coupling_lies_meV": 3.6, "phonon_energy_below_which_half_of_the_resistivity_at_77K_lies_meV": 3.1}, "ground_state": {"method": "r²SCAN", "program": "our DFT code", "energy_above_hull_meV_per_atom": 0, "magnetic_order_without_4f_moments": "none"}, "notes_on_the_results": {"notes": ["The density of states is averaged over much less than 0.1 eV, and a mean over that range differs from it.", "Half of λ_tr comes from phonons under 3.6 meV. Phonons this soft may be real, or too soft. In our test, r²SCAN gave Cd such phonons, and two to three times its measured resistivity.", "In μΩ cm, the resistivity is 1207 times the transport coupling, λ_tr, over the square of the plasma energy in eV, times 0.99 for how fully 300 K excites the phonons, and times 0.68 for the rest: the current favours the states that scatter least, and the bands change within kT of the Fermi level. The rise with temperature and the value at 77 K are by Ziman's formula, which at 77 K lay 10 to 80% above the full Boltzmann equation in our tests.", "The wire is a square one along c, the best of three directions at right angles, whose walls scatter every electron diffusely. Wires in other directions may differ: in our two tests on cubic metals, they gave up to 7% more in NiAl, and about twice as much in ReO₃.", "The mean free path isn't scaled to the converged plasma energy, and its convergence with the mesh for the Fermi surface wasn't checked. With an eighth of the points on the mesh for the Fermi surface, the resistivity comes out 2% lower, and changes by up to 3% along single directions, and the wire's differs by 3%. The density of states on the mesh for the Fermi surface is 4% below the converged one, so λ is probably about as much too low. The figure that is given for the states at the Fermi level is the converged one, and not the mesh's. There were 3 runs, in which the phonons' mesh, the k-points and the Fermi surface's mesh stood for supercells of the following widths. At 11, 34 and 92 Å, the Fermi surface wasn't well resolved, and λ was 2.03. At 11, 34 and 138 Å, some phonons came out imaginary between the calculated wavevectors. The run at 15, 30 and 121 Å gave this result. Since another run had very soft or imaginary phonons, the crystal may be nearly unstable, and the result is rougher than usual.", "The remaining notes are on the crystal's structure and ground state.", "Learned potentials relaxed some other structures of this formula and put them higher, and DFT didn't calculate them, so one may still be lower."]}, "run_times": {"this_property": ["Our DFT code, r²SCAN single point, 2 runs (9 atoms): 12 s (54 k-points) and 28 s (637 k-points) on 4 vCPUs (Intel Xeon).", "Our DFT code, r²SCAN relaxation (9 atoms, 250 k-points, 4 steps): 32 s on 4 vCPUs (Intel Xeon).", "Our DFT code, r²SCAN DFPT electron–phonon coupling with its ground state, Boltzmann resistivity and Eliashberg equations, 2 runs (9 atoms): 9.8 min (128 k-points, 16-point q-mesh, 8,192-point fine k- and q-mesh) and 13 min (324 k-points, 12-point q-mesh, 6,144-point fine k- and q-mesh) on 60 vCPUs (Intel Xeon).", "Our DFT code, r²SCAN DFPT electron–phonon coupling with its ground state, Boltzmann resistivity and Eliashberg equations, completed despite an imaginary phonon (9 atoms, 324 k-points, 12-point q-mesh, 20,736-point fine k- and q-mesh): 13 min on 60 vCPUs (Intel Xeon).", "Together these used 37 vCPU-hours."]}}